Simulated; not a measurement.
{"property": "cleavage", "host": "Al", "host_structure": "fcc", "plane": "(2 1 0)", "series": ["The cleavage of fcc Al", "The cleavage of fcc crystals on (2 1 0)"], "definition": "The work of separation is the energy to part the crystal at a cut, per unit area, and so is the sum of the two new faces' energies. The rigid one moves the two sides apart with no atom relaxed, and the traction is its slope with the opening. The cut is the one with the lowest relaxed work that was found in the plane's own cell, and the lowest work also counts any wider cell that was searched. Griffith's toughness is the stress intensity at which a sharp mode-I crack on this plane releases the lowest work, by anisotropic elasticity in plane strain. It is given as a range over the directions of the crack's front. It leaves out lattice trapping and plastic flow, so a ductile metal's real toughness is far higher. The z axis is the plane's normal, so a slab's upper face is (2 1 0).", "method": "r²SCAN in VASP 6.6.1 (a patched build), on 18 atoms that are 16.1 Å thick, in a cell of 3.99 × 4.88 Å at 66°, with about 12.5 Å of vacuum once they're apart. The learned potential PET-MAD ranked 1 cut of the plane's own cell, and searched the lowest for other forms, in 32 relaxations from shakes and bursts of heat. It searched 2 doubled cells likewise, for reconstructions and stepped cuts, in 110 more. r²SCAN then relaxed the starts that are listed, and every value and structure here is DFT's. No atom was added or removed, and a reconstruction of a longer period would be missed. Proposed forms in which a layer peels off, or a whole dense plane of a clean face slides onto other sites, were left out, since in a metastable crystal they begin another phase. The slab's middle, with 4 of its atoms, was held as in the crystal. The rest was relaxed on 108 k-points, and the energy is on 363 k-points, with Methfessel–Paxton smearing of 0.4 eV and, where its faces differ, a dipole correction. A relaxation had that only if the slab has a gap and its two vacuum levels differ by over 1 eV. The closed cell has the same points in the plane, and its cut was opened by lengthening its third vector, with fewer points along that as it opens, which can move the curve's tail by up to 3% of the work. All values are from plane waves to 600 eV and the PAW dataset Al. Stresses were corrected for the basis's Pulay stress. The clean cells were run without spin. PBEsol, RPBE and r²SCAN+rVV10 repeated the key energies, and the traction at r²SCAN's peak, as single points on its structures, strained to their own lattices, but for r²SCAN+rVV10, which is on r²SCAN's. The other functionals had the starting moments of r²SCAN's magnetic states, and tried no others. Bader's charges are from critic2. Neighbours are listed out to 3.44 Å, or to 1.22 times the nearest one's distance if that is more, and gaps are those on the k-mesh. There is no spin–orbit coupling, zero-point motion or temperature.", "known_errors": "The main method missed its check against published measurements, most of them taken from abstracts or at second hand: Griffith's toughness was off by 64% (1.3 MPa√m) at the median of 12 measured planes of metallic crystals, and too low in 9, as plastic flow adds to the real one, and the order was right in 60% of the pairs whose measurements differ by over 30%. The plane of lowest toughness was one that is seen to cleave most readily in 36 of 47 crystals. In a sample of planes, a finer k-mesh or a thicker slab moved the work by under 1%, but by 3% where a face reconstructs deeply. Single points in a second code, our DFT code, on the same structures gave most works within 2%, and all within about 4%. With dispersion a slab still attracts its images: twice the vacuum raised such functionals' works by up to 0.013 J/m², which is 3% of a layered crystal's. A harder search of the wider cells was then added wherever a wider form competes, except in metallic elements, but such a plane may have a still lower one. The traction is that of the cut of the lowest rigid work, and on the learned potential another cut's peak is over 10% lower in 4% of planes.", "rigid_work_of_separation_J_per_m2": {"r2SCAN": 2.44, "PBEsol": 2.47, "RPBE": 1.958, "r2SCAN+rVV10": 2.75}, "relaxed_work_of_separation_J_per_m2": {"r2SCAN": 2.37, "PBEsol": 2.41, "RPBE": 1.898, "r2SCAN+rVV10": 2.68}, "agreement_on_the_lowest_work": "The methods span 0.782 J/m², or 33% of their mean size.", "peak_traction_GPa": {"r2SCAN": 14.6, "PBEsol": 12.6, "RPBE": 11.2, "r2SCAN+rVV10": 15.0}, "agreement_on_the_traction": "The methods span 3.8 GPa, or 28% of their mean size.", "opening_at_the_peak_r2SCAN_ang": 0.6, "Griffith_toughness_r2SCAN_MPa_sqrt_m": [0.54, 0.55], "stiffness_along_the_normal_r2SCAN_GPa": 150, "cut": {"bonds_broken_in_the_cell": "10 Al–Al of 2.82 Å", "outermost_atoms": "1 Al on both faces", "gap_between_its_atomic_planes_ang": 0.89, "bonds_broken_per_nm2": 56.2, "rigid_work_per_broken_bond_r2SCAN_eV": 0.27}, "perfect_crystal_r2SCAN": {"space_group": "Fm-3m (225)", "conventional_cell_to_which_the_indices_refer": {"a_ang": 3.988}, "atoms": [{"element": "Al", "neighbours_ang": "12 Al at 2.820", "bader_charge_e": 0.0}]}, "rigid_opening_r2SCAN": {"columns": ["opening_ang", "energy_J_per_m2", "traction_GPa"], "rows": ["0 | 0.0 | 0.06", "0.15 | 0.063 | 7.56", "0.3 | 0.213 | 11.9", "0.45 | 0.41 | 14.0", "0.6 | 0.626 | 14.6", "0.8 | 0.911 | 13.7", "1.05 | 1.224 | 11.2", "1.4 | 1.561 | 8.22", "1.9 | 1.9 | 5.52", "2.6 | 2.185 | 2.88", "3.6 | 2.366 | 1.0", "apart | 2.44 | –"]}, "starts_on_the_coarser_mesh_r2SCAN": [{"start": "the rigid cut", "work_J_per_m2": 2.37, "ended": "as the one given"}, {"start": "a shake of the best", "work_J_per_m2": 2.37}], "relaxed_slab_r2SCAN": {"work_function_eV": 4.31, "outermost_atoms_of_either_face": [{"element": "Al", "depth_ang": 0.0, "moved_outwards_ang": -0.1, "moved_sideways_ang": 0.02, "neighbours_ang": "1 Al at 2.720, 3 Al at 2.759, 2 Al at 2.768", "bader_charge_e": -0.09}, {"element": "Al", "depth_ang": 0.69, "moved_outwards_ang": 0.1, "moved_sideways_ang": 0.03, "neighbours_ang": "1 Al at 2.755, 2 Al at 2.768, 2 Al at 2.839, 3 Al at 2.881, 1 Al at 2.895", "bader_charge_e": 0.16}, {"element": "Al", "depth_ang": 1.68, "moved_outwards_ang": 0.0, "moved_sideways_ang": 0.01, "neighbours_ang": "2 Al at 2.762, 2 Al at 2.807, 4 Al at 2.828, 2 Al at 2.839, 1 Al at 2.874", "bader_charge_e": 0.0}], "structure": {"cell_ang": [[3.988, 0.0, 0.0], [1.994, 4.459, 0.0], [0.0, 0.0, 27.7]], "atoms_ang": ["Al 0.000 -2.654 6.349", "Al 0.000 -5.321 7.039", "Al 0.000 -8.019 8.031", "Al 0.000 -10.679 8.918", "Al 0.000 -13.402 9.810", "Al 0.000 -16.076 10.705", "Al 0.000 -18.746 11.597", "Al 0.000 -21.403 12.492", "Al 0.000 -24.078 13.384", "Al 0.000 -26.753 14.276", "Al 0.000 -29.429 15.168", "Al 0.000 -32.085 16.063", "Al 0.000 -34.755 16.955", "Al 0.000 -37.430 17.850", "Al 0.000 -40.152 18.742", "Al 0.000 -42.812 19.629", "Al 0.000 -45.510 20.621", "Al 0.000 -48.177 21.311"]}}, "run_times": ["r²SCAN relaxation of the crystal, in VASP (1 atoms): 97 s on 16 vCPUs (AMD EPYC).", "a search of cuts and their faces on the learned potential PET-MAD (18 atoms): 92 s on 16 vCPUs (AMD EPYC).", "r²SCAN relaxation of a slab, in VASP (18 atoms): 421 s on 16 vCPUs (Intel Xeon).", "r²SCAN relaxation of a slab, from a shake, in VASP (18 atoms): 628 s on 16 vCPUs (AMD EPYC).", "r²SCAN single point of the closed cell, in VASP (18 atoms): 1,421 s on 16 vCPUs (AMD EPYC).", "r²SCAN single point of a slab, in VASP, 2 runs (18 atoms): 630 to 1,600 s each on 16 vCPUs (AMD EPYC).", "r²SCAN single point of a partly opened cut, in VASP, 10 runs (18 atoms): 692 to 1,556 s each on 16 vCPUs (AMD EPYC, Intel Xeon).", "PBEsol relaxation of the crystal, in VASP (1 atoms): 20 s on 16 vCPUs (AMD EPYC).", "PBEsol single point of the closed cell, in VASP (18 atoms): 449 s on 16 vCPUs (AMD EPYC).", "PBEsol single point of a slab, in VASP, 2 runs (18 atoms): 261 to 301 s each on 16 vCPUs (AMD EPYC).", "PBEsol single point of a partly opened cut, in VASP (18 atoms): 590 s on 16 vCPUs (AMD EPYC).", "RPBE relaxation of the crystal, in VASP (1 atoms): 23 s on 16 vCPUs (AMD EPYC).", "RPBE single point of the closed cell, in VASP (18 atoms): 329 s on 16 vCPUs (AMD EPYC).", "RPBE single point of a slab, in VASP, 2 runs (18 atoms): 219 to 258 s each on 16 vCPUs (AMD EPYC).", "RPBE single point of a partly opened cut, in VASP (18 atoms): 617 s on 16 vCPUs (AMD EPYC).", "r²SCAN+rVV10 single point of the closed cell, in VASP (18 atoms): 1,001 s on 16 vCPUs (AMD EPYC).", "r²SCAN+rVV10 single point of a slab, in VASP, 2 runs (18 atoms): 724 to 744 s each on 16 vCPUs (AMD EPYC, Intel Xeon).", "r²SCAN+rVV10 single point of a partly opened cut, in VASP (18 atoms): 1,568 s on 16 vCPUs (AMD EPYC).", "a search of faces in a wider cell on the learned potential PET-MAD, 2 runs (36 atoms): 251 to 320 s each on 16 vCPUs (AMD EPYC).", "r²SCAN phonons and stiffness of the unstrained crystal, in VASP (32 atoms): 5,259 s on 32 vCPUs (AMD EPYC)."]}